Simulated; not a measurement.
{"formula": "MoSb2Se", "space_group": "P2_1/c", "property": "Mössbauer parameters", "of": {"nucleus": "121Sb"}, "method": {"name": "r²SCAN", "program": "dft", "known_error": "In our tests its isomer shifts missed 16 measured ones by 0.5 mm/s on average, and its quadrupole couplings missed 83 measured ones of various elements, three of them Sb's, by 10% in the median."}, "notes": ["The parameters are for atoms at rest. Velocities are for the γ ray of 37.13 keV. The coupling is eQVzz, for the ground level's tabulated quadrupole moment Q of −543 mb (Stone, IAEA, INDC(NDS)-0833, 2021). A site's number counts its element's sites in the structure's order.", "The isomer shift is against InSb, from the density at the nucleus by a straight line that is fitted to the measured shifts of 16 sites. In our tests that line put InSb itself at +0.47 mm/s, and not at zero. How well it ranks similar crystals hasn't been tested.", "Spin–orbit coupling is left out, which can move the gradients at and beside Sb. In our tests it moved some heavy elements' by next to nothing, and Bi's in Bi₂Se₃ by over half."], "values": {"sites": {"Sb1": {"isomer_shift_mm_per_s": -2.81, "quadrupole_coupling_mm_per_s": 6.27, "Vzz_1e21_V_per_m2": -14.3, "asymmetry": 0.47, "Vzz_axis": "at 46° to its shortest bond (to Sb)"}, "Sb2": {"isomer_shift_mm_per_s": -2.8, "quadrupole_coupling_mm_per_s": 6.2, "Vzz_1e21_V_per_m2": -14.2, "asymmetry": 0.45, "Vzz_axis": "at 46° to its shortest bond (to Sb)"}, "Sb3": {"isomer_shift_mm_per_s": -0.32, "quadrupole_coupling_mm_per_s": 13.42, "Vzz_1e21_V_per_m2": -30.6, "asymmetry": 0.34, "Vzz_axis": "at 45° to its shortest bond (to Mo)"}, "Sb4": {"isomer_shift_mm_per_s": -0.35, "quadrupole_coupling_mm_per_s": 13.44, "Vzz_1e21_V_per_m2": -30.6, "asymmetry": 0.35, "Vzz_axis": "at 45° to its shortest bond (to Mo)"}}, "mean_isomer_shift_mm_per_s": -1.57}, "structure": {"cell": {"a": 6.62, "b": 6.601, "c": 18.634, "beta": 93.78}, "sites": [["Mo", "4e", 0.1717, 0.1241, 0.0052], ["Mo", "4e", 0.172, 0.6256, 0.0054], ["Sb", "4e", 0.3031, 0.0951, 0.2757], ["Sb", "4e", 0.3021, 0.6545, 0.2753], ["Sb", "4e", 0.4263, 0.1248, 0.4266], ["Sb", "4e", 0.4259, 0.6246, 0.4261], ["Se", "4e", 0.0882, 0.1252, 0.5991], ["Se", "4e", 0.0873, 0.625, 0.5993]], "relaxed_in": "r²SCAN", "starting_structure": "a measured one from the Crystallography Open Database"}, "ground_state": {"method": "r²SCAN", "program": "dft", "energy_above_hull_meV_per_atom": 0, "magnetic_order": "none"}, "notes_on_the_results": {"notes": ["By Löwdin's projections, Sb1's valence shell holds 1.80 s and 3.13 p electrons, of which the p orbital along the axis of Vzz holds 1.17 electrons, and the two across it 0.98 each on average; Sb3's valence shell holds 1.64 s and 3.28 p electrons, of which the p orbital along the axis of Vzz holds 1.29 electrons, and the two across it 1.00 each on average; Sb4's valence shell holds 1.64 s and 3.28 p electrons, of which the p orbital along the axis of Vzz holds 1.29 electrons, and the two across it 0.99 each on average. These counts move charge from anions to cations, so they compare only between sites with like neighbours, and to about 0.03 electron. In our tests such counts followed large changes of a gradient, but not always those of about 10%. In a few test crystals an s electron was worth about −19 mm/s of shift, and a p electron +1."]}, "run_times": {"this_property": ["r²SCAN single point with electric field gradients, 2 runs (32 atoms): 46 s (80 k-points) and 62 s (140 k-points) on 16 vCPUs (AMD EPYC).", "r²SCAN single point (32 atoms, 112 k-points): 92 s on 16 vCPUs (AMD EPYC).", "Together these used 53 vCPU-minutes."]}}